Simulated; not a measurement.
{"series": "Crystals of Co with 2 ligands bound by 2 N", "what_changes": "the ligands, or the crystal's form", "about": "These values are gathered from the members' own records, and the series may have further members that aren't given here. A pair of members is compared in the methods that have both. The methods disagree on it if two put it in opposite orders, each by more than any stated margin, and it's otherwise too close to tell if one is within that margin. Signs are counted likewise. A percentage is null where the mean size is within the margin. Agreement between methods doesn't show that they're right.", "quantities": [{"quantity": "the static energy of sublimation, in kJ/mol", "methods_and_checks": ["Plane-wave PAW DFT in VASP 6.6.1, at 520 eV, without spin–orbit coupling. rev-vdW-DF2 relaxed the crystal, with its cell and in its starting symmetry unless a mode at Γ proved clearly unstable, and the free molecule. r²SCAN-D4, r²SCAN+rVV10 and, in all but the dearest crystals, PBE0-D4 are single points on those structures. The compound is taken to stay this crystal and to evaporate whole: melting, other crystal forms, the loss of a ligand and decomposition weren't calculated, so a value doesn't show that it can be sublimed. In a check against measurements, rev-vdW-DF2 met our marks for enthalpies and temperatures, but missed our mark for changes between like compounds. They're mostly halides, carbonyls, cyclopentadienyls and β-diketonates, with no amide or alkoxide. Some vibrations, single points and gases' shapes were redone after its first scores. On 69 measured crystals the enthalpy's mean error was 13% in rev-vdW-DF2, 13% in r²SCAN-D4, 19% in r²SCAN+rVV10 and 11% in PBE0-D4, with biases of +8%, +3%, +17% and +3%. Part of that is the measurements', as two of one compound differ by 13% on average, in the 39 that have several. In rev-vdW-DF2 the change between 92 like pairs was off by 14 kJ/mol (81% of its mean size), with the right sign in 40 of the 53 changes of 10 kJ/mol or more. On 29, the kelvins at which a measured pressure is reached were off by 8%, 12%, 8% and 12%, in that order of methods, and the pressures by a mean 1.0, 1.6, 1.0 and 1.7 powers of ten. For the 16 metal-organics, hypothetical packings included, log10 of the calculated pressure over the measured one averaged +1.2, +1.9, +0.1 and +2.4, and 9 M(acac)3's entropies of sublimation were 12 to 20% too high, which r²SCAN+rVV10's high enthalpies offset. Hypothetical packings were off by 24% in 25 enthalpies and 15% in 6 temperatures, in rev-vdW-DF2. The worst temperature, ZrBr4's, was off by -44%."], "members": [{"member": "Co(iPr-amd)2 (iPr-amd is CC(C)N=C(C)[N-]C(C)C) in C2/c, COD 4312582", "rev-vdW-DF2": 123.4, "r²SCAN-D4": 108.6, "r²SCAN+rVV10": 127.2, "PBE0-D4": 99.3}, {"member": "Co(tBu-dad)2 (tBu-dad is CC(C)(C)N=CC=NC(C)(C)C) in P2_12_12_1, COD 4065215", "rev-vdW-DF2": 127.1, "r²SCAN-D4": 109.8, "r²SCAN+rVV10": 129.6, "PBE0-D4": 99.6}, {"member": "Co(C8H17N4)2 (C8H17N4 is CN(C)N=CC=N[N-]C(C)(C)C) in P-1, COD 4333787", "rev-vdW-DF2": 136.1, "r²SCAN-D4": 123.9, "r²SCAN+rVV10": 144.7, "PBE0-D4": 116.1}, {"member": "Co(tBu-amd)2 (tBu-amd is CC(C)(C)N=C(C)[N-]C(C)(C)C) in Aea2, COD 7003868", "note": "Free Co(tBu-amd)2 has 1 mode under 15 cm⁻¹ in size. Unless it's only a group's turning, such a mode swings too far in the harmonic model, and each may overstate the pressure two to four times.", "rev-vdW-DF2": 128.2, "r²SCAN-D4": 114.0, "r²SCAN+rVV10": 135.4, "PBE0-D4": 104.6}, {"member": "Co(C10H16BN4)2 (C10H16BN4 is Cc1cc(C)n([BH2-]n2nc(C)cc2C)n1) in P2_1/c, COD 2230569", "rev-vdW-DF2": 174.6, "r²SCAN-D4": 159.3, "r²SCAN+rVV10": 181.1, "PBE0-D4": 151.6}, {"member": "Co(C13H19N2)2 (C13H19N2 is CC(C)N=c1cccccc1[N-]C(C)C) in P-1, COD 4321332", "rev-vdW-DF2": 161.3, "r²SCAN-D4": 147.4, "r²SCAN+rVV10": 168.5, "PBE0-D4": 139.4}], "agreement": {"margin": 2.0, "all methods": {"on_each_member's_sign": {"agree": 6, "disagree": 0}, "on_each_pair's_order": {"agree": 13, "disagree": 0, "too_close_to_tell": 2}}, "r²SCAN-D4 against rev-vdW-DF2": {"on_each_member's_sign": {"agree": 6, "disagree": 0}, "on_each_pair's_order": {"agree": 13, "disagree": 0, "too_close_to_tell": 2}, "mean_difference": -14.6, "mean_absolute_difference_as_percent_of_the_mean_size": 10.3, "mean_absolute_difference_in_changes_between_members_as_percent_of_their_mean_size": 8.3}, "r²SCAN+rVV10 against rev-vdW-DF2": {"on_each_member's_sign": {"agree": 6, "disagree": 0}, "on_each_pair's_order": {"agree": 14, "disagree": 0, "too_close_to_tell": 1}, "mean_difference": 5.97, "mean_absolute_difference_as_percent_of_the_mean_size": 4.2, "mean_absolute_difference_in_changes_between_members_as_percent_of_their_mean_size": 11.3}, "PBE0-D4 against rev-vdW-DF2": {"on_each_member's_sign": {"agree": 6, "disagree": 0}, "on_each_pair's_order": {"agree": 13, "disagree": 0, "too_close_to_tell": 2}, "mean_difference": -23.4, "mean_absolute_difference_as_percent_of_the_mean_size": 16.5, "mean_absolute_difference_in_changes_between_members_as_percent_of_their_mean_size": 12.2}}}, {"quantity": "the temperature at which the crystal's vapour pressure is 133 Pa, in K", "methods_and_checks": ["Plane-wave PAW DFT in VASP 6.6.1, at 520 eV, without spin–orbit coupling. rev-vdW-DF2 relaxed the crystal, with its cell and in its starting symmetry unless a mode at Γ proved clearly unstable, and the free molecule. r²SCAN-D4, r²SCAN+rVV10 and, in all but the dearest crystals, PBE0-D4 are single points on those structures. The compound is taken to stay this crystal and to evaporate whole: melting, other crystal forms, the loss of a ligand and decomposition weren't calculated, so a value doesn't show that it can be sublimed. Every method shares rev-vdW-DF2's harmonic vibrations. The crystal has no thermal expansion or disorder, which overstates the entropy of sublimation and the pressure. The gas is ideal, with one conformer and any mirror image. Above its melting point the real pressure is the liquid's, which is lower. In a check against measurements, rev-vdW-DF2 met our marks for enthalpies and temperatures, but missed our mark for changes between like compounds. They're mostly halides, carbonyls, cyclopentadienyls and β-diketonates, with no amide or alkoxide. Some vibrations, single points and gases' shapes were redone after its first scores. On 69 measured crystals the enthalpy's mean error was 13% in rev-vdW-DF2, 13% in r²SCAN-D4, 19% in r²SCAN+rVV10 and 11% in PBE0-D4, with biases of +8%, +3%, +17% and +3%. Part of that is the measurements', as two of one compound differ by 13% on average, in the 39 that have several. In rev-vdW-DF2 the change between 92 like pairs was off by 14 kJ/mol (81% of its mean size), with the right sign in 40 of the 53 changes of 10 kJ/mol or more. On 29, the kelvins at which a measured pressure is reached were off by 8%, 12%, 8% and 12%, in that order of methods, and the pressures by a mean 1.0, 1.6, 1.0 and 1.7 powers of ten. For the 16 metal-organics, hypothetical packings included, log10 of the calculated pressure over the measured one averaged +1.2, +1.9, +0.1 and +2.4, and 9 M(acac)3's entropies of sublimation were 12 to 20% too high, which r²SCAN+rVV10's high enthalpies offset. Hypothetical packings were off by 24% in 25 enthalpies and 15% in 6 temperatures, in rev-vdW-DF2. The worst temperature, ZrBr4's, was off by -44%."], "members": [{"member": "Co(iPr-amd)2 (iPr-amd is CC(C)N=C(C)[N-]C(C)C) in C2/c, COD 4312582", "rev-vdW-DF2": 355.0, "r²SCAN-D4": 311.0, "r²SCAN+rVV10": 366.0, "PBE0-D4": 283.0}, {"member": "Co(tBu-amd)2 (tBu-amd is CC(C)(C)N=C(C)[N-]C(C)(C)C) in Aea2, COD 7003868", "note": "Free Co(tBu-amd)2 has 1 mode under 15 cm⁻¹ in size. Unless it's only a group's turning, such a mode swings too far in the harmonic model, and each may overstate the pressure two to four times.", "rev-vdW-DF2": 363.0, "r²SCAN-D4": 320.0, "r²SCAN+rVV10": 384.0, "PBE0-D4": 293.0}], "agreement": {"margin": 5.0, "all methods": {"on_each_member's_sign": {"agree": 2, "disagree": 0}, "on_each_pair's_order": {"agree": 1, "disagree": 0}}, "r²SCAN-D4 against rev-vdW-DF2": {"on_each_member's_sign": {"agree": 2, "disagree": 0}, "on_each_pair's_order": {"agree": 1, "disagree": 0}, "mean_difference": -43.5, "mean_absolute_difference_as_percent_of_the_mean_size": 12.1, "mean_absolute_difference_in_changes_between_members_as_percent_of_their_mean_size": 12.5}, "r²SCAN+rVV10 against rev-vdW-DF2": {"on_each_member's_sign": {"agree": 2, "disagree": 0}, "on_each_pair's_order": {"agree": 1, "disagree": 0}, "mean_difference": 16.0, "mean_absolute_difference_as_percent_of_the_mean_size": 4.5, "mean_absolute_difference_in_changes_between_members_as_percent_of_their_mean_size": 125.0}, "PBE0-D4 against rev-vdW-DF2": {"on_each_member's_sign": {"agree": 2, "disagree": 0}, "on_each_pair's_order": {"agree": 1, "disagree": 0}, "mean_difference": -71.0, "mean_absolute_difference_as_percent_of_the_mean_size": 19.8, "mean_absolute_difference_in_changes_between_members_as_percent_of_their_mean_size": 25.0}}}]}